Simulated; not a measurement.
{"formula": "C4H9Br2NO2", "space_group": "P2_12_12_1", "property": "electric field gradients and quadrupole couplings", "method": {"name": "r²SCAN+rVV10", "program": "dft", "known_error": "In our tests on 74 crystals, 83 quadrupole couplings of various elements lay typically 10% from the measured ones, and within 25% four times in five, though small ones can be far off."}, "notes": ["The gradients are for atoms at rest. Vzz is the tensor's principal value of largest size. A coupling is the size of eQVzz/h, for the isotope's tabulated quadrupole moment Q (Stone, IAEA, INDC(NDS)-0833, 2021). A site's number counts its element's sites in the structure's order.", "Our tests had no ²H, and no ¹⁴N in a molecule. Where water or a CH₃, NH₃ or NH₄ group turns, a measured coupling is an average, and can be far smaller.", "The remaining notes are on the crystal's structure and ground state.", "In a crystal of molecules, the gap in r²SCAN+rVV10 was typically 35 to 45% narrower than by G₀W₀ in our tests."], "caution": "Some of these results are doubtful; see the notes after them.", "values": {"sites": {"C1": {"Vzz_1e21_V_per_m2": 3.21, "asymmetry": 0.49}, "C2": {"Vzz_1e21_V_per_m2": 4.44, "asymmetry": 0.48}, "C3": {"Vzz_1e21_V_per_m2": 5.26, "asymmetry": 0.08}, "C4": {"Vzz_1e21_V_per_m2": 3.39, "asymmetry": 0.86}, "H1": {"Vzz_1e21_V_per_m2": 2.37, "asymmetry": 0.04, "isotope": "2H", "quadrupole_coupling_size_MHz": 0.164, "highest_NQR_line_MHz": 0.125}, "H2": {"Vzz_1e21_V_per_m2": 2.72, "asymmetry": 0.11, "isotope": "2H", "quadrupole_coupling_size_MHz": 0.188, "highest_NQR_line_MHz": 0.146}, "H3": {"Vzz_1e21_V_per_m2": 2.68, "asymmetry": 0.1, "isotope": "2H", "quadrupole_coupling_size_MHz": 0.185, "highest_NQR_line_MHz": 0.143}, "H4": {"Vzz_1e21_V_per_m2": 2.53, "asymmetry": 0.06, "isotope": "2H", "quadrupole_coupling_size_MHz": 0.175, "highest_NQR_line_MHz": 0.134}, "H5": {"Vzz_1e21_V_per_m2": 2.48, "asymmetry": 0.07, "isotope": "2H", "quadrupole_coupling_size_MHz": 0.172, "highest_NQR_line_MHz": 0.132}, "H6": {"Vzz_1e21_V_per_m2": 2.64, "asymmetry": 0.05, "isotope": "2H", "quadrupole_coupling_size_MHz": 0.183, "highest_NQR_line_MHz": 0.139}, "H7": {"Vzz_1e21_V_per_m2": 2.75, "asymmetry": 0.09, "isotope": "2H", "quadrupole_coupling_size_MHz": 0.19, "highest_NQR_line_MHz": 0.147}, "H8": {"Vzz_1e21_V_per_m2": 2.68, "asymmetry": 0.04, "isotope": "2H", "quadrupole_coupling_size_MHz": 0.185, "highest_NQR_line_MHz": 0.141}, "H9": {"Vzz_1e21_V_per_m2": 2.71, "asymmetry": 0.04, "isotope": "2H", "quadrupole_coupling_size_MHz": 0.187, "highest_NQR_line_MHz": 0.142}, "O1": {"Vzz_1e21_V_per_m2": -14.7, "asymmetry": 0.02, "isotope": "17O", "quadrupole_coupling_size_MHz": 9.1, "highest_NQR_line_MHz": 2.73}, "O2": {"Vzz_1e21_V_per_m2": 15.5, "asymmetry": 0.34, "isotope": "17O", "quadrupole_coupling_size_MHz": 9.6, "highest_NQR_line_MHz": 2.82}, "N": {"Vzz_1e21_V_per_m2": 2.69, "asymmetry": 0.22, "isotope": "14N", "quadrupole_coupling_size_MHz": 1.33, "highest_NQR_line_MHz": 1.07}, "Br1": {"Vzz_1e21_V_per_m2": -1.95, "asymmetry": 0.99, "isotope": "79Br", "quadrupole_coupling_size_MHz": 14.6, "highest_NQR_line_MHz": 8.39}, "Br2": {"Vzz_1e21_V_per_m2": 72.9, "asymmetry": 0.06, "Vzz_axis": "towards a neighbouring C", "isotope": "79Br", "quadrupole_coupling_size_MHz": 544, "highest_NQR_line_MHz": 272}}}, "structure": {"cell": {"a": 5.163, "b": 11.712, "c": 13.793}, "sites": [["C", "4a", -0.0039, 0.1505, 0.2001], ["C", "4a", 0.0878, 0.5293, 0.2799], ["C", "4a", 0.1511, 0.7967, 0.9282], ["C", "4a", 0.2113, 0.191, 0.2666], ["H", "4a", 0.0614, 0.6341, 0.4478], ["H", "4a", 0.0361, 0.3298, 0.5951], ["H", "4a", 0.1426, 0.704, 0.9359], ["H", "4a", 0.1061, 0.2523, 0.0823], ["H", "4a", 0.1736, 0.705, 0.2887], ["H", "4a", 0.157, 0.52, 0.2059], ["H", "4a", 0.2106, 0.8372, 0.9955], ["H", "4a", 0.2321, 0.5014, 0.3322], ["H", "4a", 0.2456, 0.875, 0.5827], ["O", "4a", 0.0891, 0.7673, 0.7369], ["O", "4a", 0.1517, 0.1734, 0.3584], ["N", "4a", 0.0817, 0.1661, 0.0987], ["Br", "4a", 0.0947, 0.4337, 0.0217], ["Br", "4a", 0.206, 0.9242, 0.2094]], "relaxed_in": "r²SCAN+rVV10", "starting_structure": "a measured one from the Crystallography Open Database"}, "ground_state": {"method": "r²SCAN+rVV10", "program": "dft", "energy_above_hull_meV_per_atom": 190, "magnetic_order": "none"}, "notes_on_the_results": {"notes": ["By Löwdin's projections, Br1's p orbital along the axis of Vzz holds 1.90 electrons, and the two across it 1.88 each on average; Br2's p orbital along the axis of Vzz holds 1.22 electrons, and the two across it 1.96 each on average. These counts move charge from anions to cations, so they compare only between sites with like neighbours, and to about 0.03 electron. In our tests such counts followed large changes of a gradient, but not always those of about 10%.", "Where the asymmetry is near 1, Vzz's sign and axis say little."]}, "run_times": {"this_property": ["r²SCAN+rVV10 single point with electric field gradients (72 atoms, 60 k-points): 42 s on 16 vCPUs (Intel Xeon).", "r²SCAN+rVV10 single point (72 atoms, 60 k-points): 61 s on 16 vCPUs (Intel Xeon).", "Together these used 27 vCPU-minutes."]}}